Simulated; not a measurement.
{"material": "Mg on β-Ga₂O₃(100)", "family": "contacts to zinc oxide and gallium oxide", "design": {"semiconductor": "beta-Ga2O3", "face": "(100)", "contact": "Mg"}, "name": "Mg on β-Ga₂O₃(100)", "semiconductor": "beta-Ga2O3", "semiconductor_face": "(100)", "contact": "Mg", "contact_structure": "hcp", "contact_space_group": "P6_3/mmc", "spin": "none, so any magnetic order is left out", "terminating_element": null, "segregated_element": null, "method": "Periodic cells of alternating semiconductor and contact, each with two interfaces and its own orientation of the contact, which takes the strain. The learned potential PET-MAD chose each cell's endings and arrangement. The DFT code then relaxed all but the semiconductor's middle in r²SCAN (PAW, 480 eV). A barrier joins r²SCAN's Fermi level to the bulk's HSE06 band edges through the electrostatic potential in that middle. It and the interface energy are means of the cell's two interfaces. The interface energy is against the bulk semiconductor and the strained contact, whose strain energy is the learned potential's, at the chemical potentials given, which are in the middle of any range that is left free, and against the pure element for any added atoms. That with no reservoir has each cell at the potentials that favour it least, of those that the two crystals allow. A relaxation has settled once its forces are under 0.12 eV/Å and the next step promises under 0.03 eV, or once they are under 0.35 eV/Å and two steps have gained under 0.03 eV.", "check_against_measurements": {"summary": "This method failed its comparison with measurements on such contacts. Against published electron barriers of 28 contacts on ZnO and β-Ga₂O₃, it was 0.57 eV off (root mean square), and 0.28 eV too low on average. The difference between two contacts was 0.75 eV off, which is worse than the 0.25 eV of predicting none, as it makes barriers vary with the metal far more than measured ones do. Compounds and interface energies are unchecked. That comparison came before the search was made to favour stoichiometric faces, and a rerun of most of its cases was still worse than predicting none. The calculated gaps of ZnO and β-Ga₂O₃ are only 2.50 and 4.19 eV, against a measured 3.35 (as quoted in Allen's thesis, University of Canterbury, 2008) and 4.88 (as quoted by Mock et al., Physical Review B 96, 245205, 2017), so hole barriers are probably too low. So these values are this method's, and aren't known to be a real contact's.", "properties": {}}, "notes": ["every interface is clean and at 0 K; the search lets the outer 3 to 4 Å of each crystal mix, which for a reactive metal can take up most or all of the contact, as that may be only 11 Å thick", "the search is short and can miss the lowest arrangement, and the barriers have no image lowering or band bending", "the k-mesh is shifted to leave out the zone's centre, so states at a band's very edge aren't sampled; a negative barrier means that the Fermi level lies in the band, and its size is rough", "in choosing the cells, any more or less O than a stoichiometric face has was priced at whichever end of the semiconductor's range of chemical potentials favours it least"], "caution": "Some of these results are doubtful; see the notes after them.", "electron_barrier_eV": -0.04, "hole_barrier_eV": 4.23, "hse06_band_gap_eV": 4.19, "interface_energy_J_per_m2": -4.96, "interface_energy_with_no_reservoir_J_per_m2": -3.58, "values_are": "means over the cells", "cells_without_a_result": 0, "barrier_standard_error_eV": 0.27, "barrier_standard_error_is": "from the 0.27 eV by which such a contact's cells usually scatter", "chemical_potentials_against_the_elements_eV": {"Ga": -2.61, "O": -1.74, "Mg": 0.0}, "cells": [{"contact_face": "(0001)", "contact_strains_percent": [5.4, -4.5], "area_angstrom2": 35.3, "formula": "Ga35Mg27O56", "electron_barrier_eV": -0.04, "hole_barrier_eV": 4.23, "interface_energy_J_per_m2": -4.96, "rough_electron_barriers_at_the_semiconductors_upper_and_lower_faces_from_the_field_in_its_middle_eV": [0.06, -0.14], "k_mesh": [6, 4, 1], "largest_force_eV_per_angstrom": 0.101, "relaxation_settled": true, "thickest_mixed_layer_angstrom": 2.8, "contact_atoms": 27, "contact_atoms_over_3.6_angstrom_from_the_semiconductors": 8, "structure_from_the_learned_potential": {"lattice_angstrom": [[0.0, 5.808, 0.0], [-6.077, 0.0, 0.0], [1.65, 0.673, 43.776]], "species": ["Mg", "Mg", "Mg", "Mg", "Ga", "Ga", "Mg", "Mg", "O", "O", "Mg", "Mg", "Mg", "Mg", "O", "O", "O", "O", "O", "O", "Ga", "Ga", "Ga", "Ga", "O", "O", "O", "O", "Ga", "Ga", "Ga", "Ga", "O", "O", "O", "O", "O", "O", "O", "O", "Ga", "Ga", "Ga", "Ga", "O", "O", "O", "O", "Ga", "Ga", "Ga", "Ga", "O", "O", "O", "O", "O", "O", "O", "O", "Ga", "Ga", "Ga", "Ga", "O", "O", "O", "O", "Ga", "Ga", "Ga", "Ga", "O", "O", "O", "O", "O", "O", "O", "O", "Ga", "Ga", "Ga", "Ga", "O", "O", "O", "O", "Ga", "Ga", "Ga", "Ga", "O", "O", "O", "O", "O", "O", "Mg", "Mg", "Mg", "Mg", "O", "O", "Mg", "Ga", "Mg", "Mg", "Mg", "Mg", "Mg", "Mg", "Mg", "Mg", "Mg", "Mg", "Mg", "Mg"], "cartesian_positions_angstrom": [[-1.518, 1.069, -18.136], [-4.553, 1.065, -18.131], [0.009, 3.962, -18.1], [-3.027, 3.974, -18.108], [-1.507, 2.869, -15.94], [-4.543, 2.872, -15.94], [-6.075, 0.056, -15.538], [-3.036, 0.092, -15.539], [0.004, 0.019, -13.544], [-3.035, 0.023, -13.545], [-1.518, 1.488, -13.104], [-4.558, 1.488, -13.103], [-4.556, 4.373, -13.094], [-1.519, 4.373, -13.094], [-6.075, 2.931, -12.844], [-3.037, 2.933, -12.844], [-4.556, 1.562, -11.031], [-1.518, 1.562, -11.032], [-4.556, 4.283, -11.016], [-1.518, 4.283, -11.016], [-0.0, 2.92, -10.87], [-3.039, 2.92, -10.87], [-4.555, 0.022, -9.981], [-1.517, 0.023, -9.981], [-6.074, 0.051, -8.977], [-3.036, 0.051, -8.977], [-0.0, 2.9, -8.954], [-3.038, 2.9, -8.954], [-4.557, 2.916, -7.876], [-1.519, 2.916, -7.876], [0.001, 5.736, -7.027], [-3.038, 5.736, -7.027], [-4.556, 4.524, -7.01], [-1.518, 4.525, -7.01], [-4.556, 1.34, -6.902], [-1.518, 1.339, -6.902], [-3.038, 0.15, -5.067], [0.0, 0.15, -5.067], [-3.038, 2.77, -4.931], [0.0, 2.77, -4.931], [-1.519, 1.561, -4.864], [-4.557, 1.561, -4.864], [-3.038, 4.38, -4.054], [0.0, 4.38, -4.054], [-1.519, 4.423, -3.02], [-4.557, 4.423, -3.02], [-1.519, 1.426, -2.931], [-4.557, 1.426, -2.931], [0.0, 1.469, -1.897], [-3.038, 1.469, -1.897], [-1.519, 4.288, -1.087], [-4.557, 4.288, -1.087], [0.0, 3.079, -1.02], [-3.038, 3.079, -1.02], [0.0, 5.69, -0.913], [-3.038, 5.69, -0.913], [-1.519, 4.504, 0.913], [-4.557, 4.504, 0.913], [-1.519, 1.308, 1.02], [-4.557, 1.308, 1.02], [0.0, 0.099, 1.087], [-3.038, 0.099, 1.087], [-1.519, 2.918, 1.897], [-4.557, 2.918, 1.897], [0.0, 2.961, 2.931], [-3.038, 2.961, 2.931], [0.0, 5.772, 3.02], [-3.038, 5.772, 3.02], [-4.557, 0.006, 4.054], [-1.519, 0.006, 4.054], [0.0, 2.826, 4.864], [-3.038, 2.826, 4.864], [-4.557, 1.616, 4.931], [-1.519, 1.616, 4.931], [-4.558, 4.235, 5.062], [-1.519, 4.235, 5.062], [-3.038, 3.047, 6.896], [-6.076, 3.047, 6.898], [-3.04, 5.669, 7.002], [-0.0, 5.666, 7.008], [-1.522, 4.459, 7.024], [-4.558, 4.458, 7.026], [-3.039, 1.47, 7.873], [-6.074, 1.47, 7.873], [-1.519, 1.483, 8.942], [-4.556, 1.484, 8.945], [-1.525, 4.333, 8.972], [-4.554, 4.334, 8.977], [-0.004, 4.366, 9.972], [-3.036, 4.365, 9.987], [-1.518, 1.468, 10.862], [-4.559, 1.467, 10.872], [-0.001, 0.116, 10.991], [-0.0, 2.812, 11.004], [-3.039, 0.12, 11.002], [-3.04, 2.808, 11.015], [-4.575, 1.457, 12.871], [-1.504, 1.459, 12.897], [-0.035, 5.775, 13.037], [-0.036, 2.953, 13.045], [-2.991, 5.799, 13.059], [-2.989, 2.93, 13.067], [-1.521, 4.366, 13.301], [-4.554, 4.366, 13.556], [-4.269, 4.354, 15.488], [-3.777, 1.491, 16.001], [-1.559, 2.803, 17.5], [-5.86, 0.095, 17.744], [-2.829, 5.704, 17.979], [-4.607, 2.978, 18.141], [-4.366, 4.726, 20.573], [-2.926, 1.763, 20.499], [-1.305, 4.547, 20.341], [-5.989, 1.686, 20.503], [-4.429, 0.658, 23.128], [-2.877, 3.552, 23.07], [-1.394, 0.608, 23.058], [-5.927, 3.548, 23.05]]}, "structure_relaxed_in_r2scan": {"lattice_angstrom": [[0.0, 5.808, 0.0], [-6.077, 0.0, 0.0], [1.683, 0.632, 43.765]], "species": ["Mg", "Mg", "Mg", "Mg", "Ga", "Ga", "Mg", "Mg", "O", "O", "Mg", "Mg", "Mg", "Mg", "O", "O", "O", "O", "O", "O", "Ga", "Ga", "Ga", "Ga", "O", "O", "O", "O", "Ga", "Ga", "Ga", "Ga", "O", "O", "O", "O", "O", "O", "O", "O", "Ga", "Ga", "Ga", "Ga", "O", "O", "O", "O", "Ga", "Ga", "Ga", "Ga", "O", "O", "O", "O", "O", "O", "O", "O", "Ga", "Ga", "Ga", "Ga", "O", "O", "O", "O", "Ga", "Ga", "Ga", "Ga", "O", "O", "O", "O", "O", "O", "O", "O", "Ga", "Ga", "Ga", "Ga", "O", "O", "O", "O", "Ga", "Ga", "Ga", "Ga", "O", "O", "O", "O", "O", "O", "Mg", "Mg", "Mg", "Mg", "O", "O", "Mg", "Ga", "Mg", "Mg", "Mg", "Mg", "Mg", "Mg", "Mg", "Mg", "Mg", "Mg", "Mg", "Mg"], "cartesian_positions_angstrom": [[-1.538, 1.104, -18.085], [-4.56, 1.099, -18.08], [0.003, 3.97, -17.983], [-3.027, 3.967, -18.035], [-1.538, 2.84, -15.883], [-4.524, 2.843, -15.89], [-6.076, 0.159, -15.525], [-3.036, 0.06, -15.527], [0.005, 0.018, -13.502], [-3.034, 0.01, -13.502], [-1.518, 1.482, -13.113], [-4.551, 1.479, -13.106], [-4.554, 4.37, -13.104], [-1.513, 4.367, -13.11], [-6.07, 2.929, -12.814], [-3.036, 2.926, -12.81], [-4.555, 1.564, -10.998], [-1.515, 1.565, -11.001], [-4.555, 4.278, -10.983], [-1.515, 4.278, -10.985], [0.004, 2.919, -10.882], [-3.035, 2.92, -10.88], [-4.555, 0.022, -9.978], [-1.516, 0.022, -9.982], [-6.075, 0.047, -8.954], [-3.035, 0.047, -8.955], [0.002, 2.903, -8.934], [-3.035, 2.903, -8.934], [-4.555, 2.92, -7.882], [-1.517, 2.92, -7.881], [0.002, 5.734, -7.03], [-3.037, 5.734, -7.03], [-4.555, 4.52, -6.977], [-1.517, 4.521, -6.976], [-4.556, 1.342, -6.879], [-1.518, 1.341, -6.878], [-3.037, 0.158, -5.044], [0.001, 0.158, -5.044], [-3.038, 2.77, -4.931], [0.0, 2.77, -4.931], [-1.519, 1.561, -4.864], [-4.557, 1.561, -4.864], [-3.038, 4.38, -4.054], [0.0, 4.38, -4.054], [-1.519, 4.423, -3.02], [-4.557, 4.423, -3.02], [-1.519, 1.426, -2.931], [-4.557, 1.426, -2.931], [0.0, 1.469, -1.897], [-3.038, 1.469, -1.897], [-1.519, 4.288, -1.087], [-4.557, 4.288, -1.087], [0.0, 3.079, -1.02], [-3.038, 3.079, -1.02], [0.0, 5.69, -0.913], [-3.038, 5.69, -0.913], [-1.519, 4.504, 0.913], [-4.557, 4.504, 0.913], [-1.519, 1.308, 1.02], [-4.557, 1.308, 1.02], [0.0, 0.099, 1.087], [-3.038, 0.099, 1.087], [-1.519, 2.918, 1.897], [-4.557, 2.918, 1.897], [0.0, 2.961, 2.931], [-3.038, 2.961, 2.931], [0.0, 5.772, 3.02], [-3.038, 5.772, 3.02], [-4.557, 0.006, 4.054], [-1.519, 0.006, 4.054], [0.0, 2.826, 4.864], [-3.038, 2.826, 4.864], [-4.557, 1.616, 4.931], [-1.519, 1.616, 4.931], [-4.559, 4.228, 5.036], [-1.519, 4.228, 5.035], [-3.04, 3.047, 6.869], [-6.078, 3.047, 6.872], [-3.041, 5.676, 6.958], [-0.002, 5.672, 6.967], [-1.523, 4.462, 7.021], [-4.558, 4.461, 7.025], [-3.041, 1.466, 7.869], [-6.079, 1.466, 7.872], [-1.523, 1.486, 8.918], [-4.559, 1.487, 8.915], [-1.529, 4.338, 8.943], [-4.554, 4.34, 8.95], [-0.008, 4.366, 9.957], [-3.037, 4.365, 9.982], [-1.522, 1.47, 10.87], [-4.562, 1.47, 10.868], [-0.003, 0.121, 10.942], [-0.003, 2.812, 10.957], [-3.043, 0.126, 10.962], [-3.043, 2.806, 10.978], [-4.587, 1.462, 12.808], [-1.504, 1.462, 12.849], [-0.034, 5.774, 13.023], [-0.033, 2.961, 13.034], [-2.998, 5.8, 13.062], [-2.997, 2.934, 13.075], [-1.518, 4.369, 13.232], [-4.564, 4.376, 13.5], [-4.277, 4.356, 15.466], [-3.693, 1.515, 15.839], [-1.488, 2.83, 17.576], [-5.905, -0.016, 17.807], [-2.869, 5.77, 18.042], [-4.528, 2.922, 18.179], [-4.385, 4.701, 20.602], [-2.938, 1.736, 20.604], [-1.332, 4.556, 20.44], [-6.001, 1.668, 20.523], [-4.42, 0.615, 23.174], [-2.857, 3.549, 23.144], [-1.383, 0.597, 23.092], [-5.907, 3.51, 23.101]]}}], "notes_on_the_results": {"notes": ["in cell 1 one or more of the contact's atoms have at least four O neighbours, as in their oxide, which the mixed layer's thickness can miss; the barrier is that of this reacted interface", "in cell 1 the two interfaces together hold much more O than the semiconductor's formula gives, as the search could add and remove atoms; a real contact with less O to draw on could have another barrier", "at electron barriers under 0.31 eV the Fermi level is inside r²SCAN's own conduction band, whose electrons may hold the barrier up", "in its cell the two crystals have mixed, so the interface isn't abrupt: the barrier there is that of the mixed layer found, and not of the contact's own crystal and face, and the interface energy includes the heat of that reaction, as far as this thin cell and short search let it go", "the search could add or remove atoms at the chemical potentials given, as if from a reservoir, and the interface energy includes what that gained; had the two crystals been their only source, with pure elements left over, the same cells would give −3.58 J/m², or less if those elements reacted in turn", "the valence edge is the highest level on the k-mesh, without spin–orbit coupling, so the gap and the hole barrier may be a little over this method's converged values"]}, "run_times": ["structure search with the learned potential PET-MAD (118 atoms): 563 s on 16 vCPUs (AMD EPYC).", "r²SCAN relaxation (118 atoms): 104 s on 16 vCPUs (AMD EPYC).", "r²SCAN single point (118 atoms): 355 s on 16 vCPUs (AMD EPYC)."]}